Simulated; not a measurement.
{"reaction": "ScCl2(NEtMe) → ScCl2 + NEtMe", "what": "Loss of NEtMe from dichloro(ethylmethylamido)scandium as a radical, in the gas", "ligands": {"NEtMe": "ethylmethylamido"}, "about": "Each species is calculated as one uncharged molecule in vacuum, in its lowest form found, whatever its form in a real solid, liquid or vapour. Molecules are chosen to fill series, and some have never been made.", "series": ["Loss of NEtMe from MCl2(NEtMe) as a radical, in the gas", "Loss of X from ScCl2X as a radical, in the gas", "Loss of NEtMe from Sc(NEtMe)Z2 as a radical, in the gas"], "method": {"program": "The DFT code, in Gaussian basis sets, with all electrons and scalar relativity (X2C).", "structures": "Shapes, conformers and spins were searched with the learned potential OrbMol-v2. The lowest few of each spin were then relaxed in PBE0-D3(BJ), which also gave the harmonic vibrations. That used x2c-TZVPPall on C and H, and the energies' basis on other atoms.", "energies": "Single points on those structures, each with a search for lower electronic states, in x2c-TZVPPall (quadruple zeta from K on) with added diffuse functions, and with no counterpoise correction. Open shells are unrestricted, and so is a singlet where that lowers it. Each species has the spin that is lowest in ωB97M-V, which is the main method. ωB97M(2) is a double hybrid. Its second-order term can fail badly for a partly filled d shell, above all in the first row.", "CCSD(T)": "On restricted Hartree–Fock orbitals, in x2c-TZVPPall, plus MP2's change on going to x2c-QZVPPall with added diffuse functions. Hf to Hg instead have cc-pwCVTZ-PP and cc-pwCVQZ-PP, with core potentials. The valence is correlated, with any shells just under it, and the rest is frozen. It isn't extrapolated to a complete basis.", "thermal_terms": "An ideal gas at 1 bar, of rigid rotors with PBE0-D3(BJ)'s unscaled harmonic vibrations. The entropy of modes under about 100 cm⁻¹ is damped by Grimme's formula. Only one conformer counts, so entropies and free energies of floppy molecules are rough. All the methods share these terms, and the spin–orbit shift.", "charges_and_bond_orders": "Intrinsic charges and spin populations come from the DFT code's own form of intrinsic atomic orbitals, and bond orders are Wiberg–Mayer indices in similar orbitals.", "spin_orbit_coupling": "Only degenerate radicals' first-order lowering is counted, from their PBE0 orbitals, or for a free atom from the DFT code's built-in PBE atom."}, "check_against_measurements": "This reaction counts as unchecked, as the check had too few cases like it. On 30 measured transition metals' bond enthalpies (nearly all to F, Cl or methyl, and none of them to Zr or Hf), ωB97M-V is off by a mean of 18 kJ/mol (4.8%), and passes the marks that were set beforehand.", "check_of_the_search": "Of 139 random reactions that were searched again, with 2.5 times the effort and other random starts, 0 of 263 species and 2 of 32 saddles came out over 4 kJ/mol lower. The largest fall in a barrier was 41 kJ/mol (13%). The reaction enthalpies moved by a mean of 0.1 kJ/mol (0.04%). That leaves out 1 whose repeat hadn't ended.", "products_less_reactants": {"enthalpy_at_298_K_kJ_per_mol": {"ωB97M-V": 362.3, "PBE0-D3(BJ)": 360.0, "r²SCAN-D4": 357.3, "ωB97M(2)": 376.1, "CCSD(T)": 387.2}, "agreement": "The 5 values agree on its sign. They span 30 kJ/mol, or 8% of ωB97M-V's.", "its_parts_kJ_per_mol": {"ωB97M-V electronic energy": 373.7, "spin–orbit shift": 0.0, "PBE0-D3(BJ) zero-point energy": -12.2, "heating to 298 K": 0.8}, "PBE0-D3(BJ)_entropy_at_298_K_J_per_mol_K": 176, "ωB97M-V_Gibbs_energy_at_1_bar_kJ_per_mol": {"298 K": 310, "500 K": 272, "700 K": 236}, "D3(BJ)_dispersion's_part_of_PBE0's_value_kJ_per_mol": 14.4}, "the_broken_bond_in_PBE0-D3(BJ)": {"ligand": "NEtMe", "distances_Å": {"Sc–N": 1.936}, "bond_order": 1.06, "relaxed_force_constant_N_per_m": 315, "ligand's_intrinsic_charge_e": -0.29, "ligand's_Bader_charge_e": -0.53, "electronic_energy_to_part_the_unrelaxed_fragments_kJ_per_mol": 382, "their_relaxation_afterwards_kJ_per_mol": {"the rest": -2, "the ligand": -9}}, "ceilings_on_the_rate": {"method": "A rough ceiling, as no path was searched: the equilibrium constant, times the rate at which the two products would rejoin if every collision of hard spheres 5 Å across did so, and at most kT/h. A barrier to rejoining, a change of spin or the need to line up makes the real rate lower, perhaps by powers of ten. It's the forward rate alone, in the high-pressure limit, so a small molecule at a reactor's pressure can be far slower, and a surface far faster. The rates aren't checked against measurements, and an error of 10 kJ/mol changes one 8-fold at 300 °C. The methods share their entropies, whose error can be tenfold too, and isn't in the spread.", "200 °C": {"log10_of_the_rate_per_s": {"ωB97M-V": -20.8, "PBE0-D3(BJ)": -20.6, "r²SCAN-D4": -20.3, "ωB97M(2)": -22.4, "CCSD(T)": -23.6}, "spread_across_methods_in_powers_of_ten": 3.3, "in_ωB97M-V": {"set_by": "the products' parting", "ΔH_kJ_per_mol": 361, "log10_of_the_prefactor_of_exp(−ΔH/RT)_per_s": 19.0}}, "300 °C": {"log10_of_the_rate_per_s": {"ωB97M-V": -13.8, "PBE0-D3(BJ)": -13.6, "r²SCAN-D4": -13.4, "ωB97M(2)": -15.1, "CCSD(T)": -16.1}, "spread_across_methods_in_powers_of_ten": 2.7, "in_ωB97M-V": {"set_by": "the products' parting", "ΔH_kJ_per_mol": 359, "log10_of_the_prefactor_of_exp(−ΔH/RT)_per_s": 18.9}}, "400 °C": {"log10_of_the_rate_per_s": {"ωB97M-V": -8.9, "PBE0-D3(BJ)": -8.8, "r²SCAN-D4": -8.6, "ωB97M(2)": -10.0, "CCSD(T)": -10.9}, "spread_across_methods_in_powers_of_ten": 2.3, "in_ωB97M-V": {"set_by": "the products' parting", "ΔH_kJ_per_mol": 358, "log10_of_the_prefactor_of_exp(−ΔH/RT)_per_s": 18.8}}}, "species": [{"species": "ScCl2(NEtMe)", "name": "dichloro(ethylmethylamido)scandium", "formula": "C3H8Cl2NSc", "spin": "singlet", "starts_relaxed": {"by the learned potential": 32, "by DFT, until clearly higher": 2}, "in_PBE0-D3(BJ)": {"bonds_to_the_centre": [{"ligand": "Cl", "count": 2, "distances_Å": {"Sc–Cl": 2.313}, "bond_order": 0.83, "relaxed_force_constant_N_per_m": 188, "ligand's_intrinsic_charge_e": -0.51}, {"ligand": "NEtMe", "count": 1, "distances_Å": {"Sc–N": 1.936}, "bond_order": 1.06, "relaxed_force_constant_N_per_m": 315, "ligand's_intrinsic_charge_e": -0.29}], "angles_degrees": {"Cl–Sc–Cl": [126], "Cl–Sc–N": [117]}, "centre's_charge_e": {"intrinsic": 1.31, "Bader": 1.97}, "dipole_moment_D": 3.48, "highest_filled_level_eV": -6.96, "orbital_gap_eV": 4.75, "zero_point_energy_kJ_per_mol": 295.1, "entropy_at_298_K_J_per_mol_K": 438, "strongest_harmonic_infrared_bands_[cm⁻¹,km/mol]": [[464, 172], [611, 76], [1020, 84], [2992, 123], [3054, 59]], "atoms_Å": "Sc 0.000 0.000 0.000; Cl -0.226 -2.033 1.079; Cl -1.329 1.864 0.319; C 3.770 -0.745 -1.142; C 2.332 -0.941 -1.598; N 1.447 0.165 -1.276; C 1.726 1.376 -2.019; H 4.236 0.116 -1.625; H 4.368 -1.624 -1.388; H 3.815 -0.595 -0.061; H 2.313 -1.116 -2.683; H 1.936 -1.850 -1.132; H 1.696 1.191 -3.101; H 2.710 1.794 -1.781; H 0.983 2.144 -1.792"}}, {"species": "ScCl2", "name": "scandium dichloride", "formula": "Cl2Sc", "spin": "doublet", "⟨S²⟩_in_ωB97M-V": 0.751, "starts_relaxed": {"by the learned potential": 8, "by DFT, until clearly higher": 3}, "in_PBE0-D3(BJ)": {"bonds_to_the_centre": [{"ligand": "Cl", "count": 2, "distances_Å": {"Sc–Cl": 2.284}, "bond_order": 0.89, "relaxed_force_constant_N_per_m": 189, "ligand's_intrinsic_charge_e": -0.49}], "angles_degrees": {"Cl–Sc–Cl": [135]}, "centre's_charge_e": {"intrinsic": 0.98, "Bader": 1.46}, "centre's_intrinsic_spin_population": 1.03, "dipole_moment_D": 3.52, "highest_filled_level_eV": -5.46, "orbital_gap_eV": 2.85, "zero_point_energy_kJ_per_mol": 5.2, "entropy_at_298_K_J_per_mol_K": 300, "strongest_harmonic_infrared_bands_[cm⁻¹,km/mol]": [[350, 75], [462, 177]], "atoms_Å": "Sc 0.000 0.000 0.000; Cl 2.242 -0.283 -0.335; Cl -1.872 -0.150 -1.300"}}, {"species": "NEtMe", "name": "ethylmethylaminyl radical", "formula": "C3H8N", "smiles": "CC[N]C", "spin": "doublet", "⟨S²⟩_in_ωB97M-V": 0.754}], "run_times": ["search over shapes, conformers and spins, with the learned potential OrbMol-v2, 3 runs (3 to 15 atoms): 13 to 83 s each on 4 vCPUs (AMD EPYC, Intel Xeon).", "PBE0-D3(BJ) relaxations and vibrations, in the DFT code (15 atoms): 210 s on 8 vCPUs (AMD EPYC).", "single points in four functionals, with PBE0's charges and bond orders, in the DFT code (15 atoms): 185 s on 8 vCPUs (AMD EPYC).", "PBE0-D3(BJ) relaxations and vibrations, in the DFT code, 2 runs (3 to 12 atoms): 32 to 293 s each on 4 vCPUs (AMD EPYC).", "single points in four functionals, with PBE0's charges and bond orders, in the DFT code, 2 runs (3 to 12 atoms): 47 to 111 s each on 4 vCPUs (AMD EPYC).", "CCSD(T) in a triple-zeta basis, and MP2 in a quadruple-zeta one, in the DFT code (15 atoms): 230 s on 16 vCPUs (AMD EPYC).", "CCSD(T) in a triple-zeta basis, and MP2 in a quadruple-zeta one, in the DFT code (3 atoms): 61 s on 4 vCPUs (AMD EPYC).", "CCSD(T) in a triple-zeta basis, and MP2 in a quadruple-zeta one, in the DFT code (12 atoms): 94 s on 8 vCPUs (AMD EPYC).", "PBE0-D3(BJ) single points of the two unrelaxed fragments, in the DFT code (3 atoms): 14 s on 4 vCPUs (AMD EPYC)."]}